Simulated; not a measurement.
{"subject": "A step of wet etching: the Al–O bond of Al(OH)₂(H₂O)–OSi(OH)₃, attacked in water by OH⁻, with 3 further water molecules", "context": "The cluster is a free molecule that stands for one site of a silicate of Al, with no lattice to hold it. A metal starts with at most four neighbours here, fewer than it has in many solids, and so may react far more easily than its film. Its levels include its uptake of water, which is taken to be fast, so they aren't like for like with a nonmetal's. It can take up only the case's own few waters, which it shares with any second metal, so it may still have too few. The etchant is met in TMAH, KOH and ammonia baths. Clusters and etchants are crossed systematically, so this needn't be a workable etch, and one step's rate isn't a film's etch rate.", "cluster_smiles": "O[Si](O)(O)[O:2][Al:1]([OH])([OH])<-[OH2]", "etchant_smiles": "[OH-:3]", "numbered_atoms": "1 is the centre, 2 leaves it, and 3 or an atom like it attacks. Protons on N, O, S and halogens are free to move, so the names are of the starting forms.", "total_charge": -1, "method": {"search": "A learned potential (OrbMol-v2), with a correction for the solvent that we fitted to DFT, searched at random for the complexes, intermediates and saddles, with protons passing directly or by way of the other molecules. It kept only paths on which the named etchant breaks the named bond, though a water may bind the centre too, and which leave the cluster's other bonds whole. So an attack by another of the molecules, on another bond or on a capping group may be faster. It also left out structures with a further bridge to a metal, which can be much lower. Most of that search ran on a quicker network that we taught to copy the potential, which then refined the lowest. A second search tried more of the waters on each metal, and other ways of sharing them and their protons, at the minima and saddles of the likelier paths, and a third did so again at those that then seemed to decide the barrier. DFT converged those that seemed clearly lower, and ωB97M-V chose among them. B3LYP-D4 binds each of a metal's ligands about 10 kJ/mol more weakly than ωB97M-V. That, and its liking for H₃O⁺, were then allowed for in choosing those forms, the paths and the side wells. All structures are closed shells, so no path by way of radicals, or of the solid's own electrons and holes, was searched.", "structures_and_vibrations": "B3LYP-D4 in PySCF, in a C-PCM continuum of water with SMD's radii (but at least 2 Å for metals), then converged the lowest candidates, followed each saddle downhill to both its ends by relaxations in short steps, and gave the vibrations, by differences of its forces. Its basis is def2-SVP on H to F, and def2-TZVP on heavier atoms without the main groups' f functions, with diffuse functions on N, chalcogens and halogens. Every structure, vibration and energy here is from DFT or beyond. ", "energies": "Final energies are single points by PySCF, in the def2-TZVPD basis with density fitting, in SMD's continuum of water at 25 °C, with SMD18's radii for Br and I and at least 2 Å for each metal. Elements past Kr have def2's scalar-relativistic core potentials, and there is no other relativity, no spin–orbit coupling and no counterpoise correction. The second continuum is C-PCM, with 1.2 times the van der Waals radii (1.32 Å for H, and at least 2.4 Å for metals) and no surface tensions. The values in a vacuum are on the same structures. There most ions with two or more negative charges don't bind their last electrons, which only the basis holds in. CCSD(T) is a composite estimate of its basis limit in a vacuum, with ωB97M-V's solvation energy added: Hartree–Fock in quadruple zeta, MP2's correlation extrapolated from triple and quadruple zeta (both by PySCF), and Psi4's DLPNO-CCSD(T) less its local MP2 in triple zeta, with its normal cut-offs, but for a tight one on pairs and looser ones on triples. The bases are jun-cc-pV(n+d)Z for H, B to F and Al to Cl, cc-pwCVnZ for the d block, and aug-cc-pwCVnZ less its highest diffuse shell for the heavier p block, with core potentials from Cu on. The d block's outer cores and the heavier p block's d shells are correlated, and other cores are frozen. On 14 small reactions of ours, the local approximation was 0.014 eV (0.6% of their mean size) from canonical CCSD(T) on average, and at most 0.04 eV (3%), and bound every complex a little too weakly.", "charges_and_bond_orders": "Charges, Wiberg's bond orders (both in intrinsic atomic orbitals) and frontier levels are ωB97M-V's in SMD. Atoms are numbered by their lines in that point's own structure, and angles are in degrees.", "free_energies": "A free energy adds to each method's energy the zero-point and thermal terms of a rigid rotor and harmonic oscillator, with Grimme's free-rotor entropy for soft modes, at 1 mol/L. Each state is the lowest arrangement that was found for it, with no symmetry number or entropy of conformers, so values are for one bond. Changes of conformer and of hydrogen bonds, the moves of protons away from an intermediate's centre or within the reactants' and products' complexes, and a metal's uptake of water are all taken to be fast.", "barriers_and_rates": "The barrier is the largest rise in free energy along the path, from the separate reactants, their complex, or any intermediate that is reached before that rise's top. B3LYP-D4, with estimated thermal terms, judges which minima off the path are so reached. But where such a minimum seemed deep enough to raise the barrier, and its way in lay within about 30 kJ/mol of that top, ωB97M-V at 25 °C settles it for all methods. Every method's barrier is along the path that is lowest by ωB97M-V, which needn't be its own lowest. Rates are Eyring's, with no tunnelling or recrossing. The continuum is that of pure water at 25 °C at every temperature, which is a rough stand-in for a hot or concentrated bath, and its own entropy is counted in the energy. Bringing molecules together costs a gas's entropy here, so a barrier from the separate reactants probably grows too fast with temperature, by roughly 15 kJ/mol in 100 K, and these rates give no reliable activation energy."}, "known_errors": "These calculations missed their check against measurements, in every method. On 31 measured rates of molecules in water, ωB97M-V's barriers are 13 kJ/mol (17%) off on average, which is over a hundredfold in rate. It orders 49 of 53 clearly different pairs of molecules' rates rightly, but its differences are about as far off as the measured ones are large. Against 19 etch rates of Si, Ge and their compounds, each taken as one site's barrier, it's 27 kJ/mol (30%) off, and orders only 16 of 21 clear pairs rightly, so it doesn't predict selectivities. Its 22 activation energies are 30 kJ/mol (51%) too low on average. No molecule tested an oxidation, fluoride's attack on Si, or any bond of Si or Ge but Si–O, and nothing tested HfO₂, ZrO₂, a low-k film or any III–V compound but AlN. For metals, ωB97M-V's barriers are 15 kJ/mol (29%) too low on average for eight exchanges on dissolved Al and Ga. Against nine etch rates of metals' oxides they are 44 (54%) too low, and order only 8 of 14 clear pairs rightly. Water's own path also runs in such a bath, so a barrier above water's doesn't mean that this etchant slows the step. In our own tests, three new searches in place of the one, with an earlier and less thorough way of following them up, moved 102 barriers by 4 kJ/mol (6%) on average, 13 of them by over 10, and by at most 26. Converging and vibrating the structures again in a triple-zeta basis on every atom moved 21 smaller cases' barriers by 1.2 kJ/mol (1.4%) on average, and by at most 4. The forces leave out the grid's response. Adding it, on a finer grid, moved 34 structures' free energies by 0.3 kJ/mol on average (0.4% of a typical barrier), and by at most 3.", "separate_reactants": {"about": "The zero of every level is the cluster alone at 1 mol/L, and the etchant together with its waters at 1 mol/L, each in the continuum. Its metal has taken up no more water there, so the other levels include any that it then binds.", "cluster": {"centre": "Al2", "centre's_charge": 1.58, "centre's_neighbours": [{"atoms": "Al2–O5", "group": "O(Si), which leaves", "length_ang": 1.746, "bond_order": 0.56, "charge": -1.08, "hydrogen_bonds_accepted": 0}, {"atoms": "Al2–O1", "group": "OH", "length_ang": 1.735, "bond_order": 0.66, "charge": -0.99, "hydrogen_bonds_accepted": 0, "angle_from_the_leaving_atom": 117}, {"atoms": "Al2–O3", "group": "OH", "length_ang": 1.735, "bond_order": 0.66, "charge": -0.99, "hydrogen_bonds_accepted": 0, "angle_from_the_leaving_atom": 111}, {"atoms": "Al2–O4", "group": "OH₂", "length_ang": 1.889, "bond_order": 0.37, "charge": -0.72, "hydrogen_bonds_accepted": 0, "angle_from_the_leaving_atom": 98}], "highest_filled_eV": -10.998, "lowest_empty_eV": 0.437}, "etchant_with_its_waters": {"molecules": "OH⁻ + 3 H₂O", "highest_filled_eV": -9.85}}, "mechanism": "hydrolysis, in which the metal's uptake of water isn't counted as a step of its own", "lowest_path_found": [{"point": "the reactants' complex", "molecules": "AlSiH₆O₇⁻ + 4 H₂O", "free_energy_at_25_C_kJ_per_mol": {"ωB97M-V": -74.2, "PBE0-D3(BJ)": -74.5, "r²SCAN-D4": -79.9, "LC-ωPBE-D3(BJ)": -67.1, "CCSD(T)": -71.0, "ωB97M-V in C-PCM": -90.1}, "energy_without_thermal_terms_by_ωB97M-V_kJ_per_mol": -165.4, "centre": "Al6", "centre's_charge": 1.51, "centre's_neighbours": [{"atoms": "Al6–O5", "group": "O(Si), which leaves", "length_ang": 1.748, "bond_order": 0.57, "charge": -1.07, "hydrogen_bonds_accepted": 0}, {"atoms": "Al6–O7", "group": "OH", "length_ang": 1.768, "bond_order": 0.59, "charge": -0.95, "hydrogen_bonds_accepted": 1, "angle_from_the_leaving_atom": 110}, {"atoms": "Al6–O8", "group": "OH", "length_ang": 1.782, "bond_order": 0.54, "charge": -0.91, "hydrogen_bonds_accepted": 2, "angle_from_the_leaving_atom": 108}, {"atoms": "Al6–O9", "group": "OH", "length_ang": 1.768, "bond_order": 0.6, "charge": -0.95, "hydrogen_bonds_accepted": 1, "angle_from_the_leaving_atom": 105}]}, {"point": "saddle 1", "what": "Between the two ends of its descents, Al6–O5 breaks.", "unstable_mode_per_cm": "50i", "that_mode_mostly_changes": ["O5–Al6"], "free_energy_at_25_C_kJ_per_mol": {"ωB97M-V": -21.9, "PBE0-D3(BJ)": -15.8, "r²SCAN-D4": -25.9, "LC-ωPBE-D3(BJ)": -13.1, "CCSD(T)": -17.0, "ωB97M-V in C-PCM": -37.7}, "energy_without_thermal_terms_by_ωB97M-V_kJ_per_mol": -109.2, "centre": "Al6", "centre's_charge": 1.47, "centre's_neighbours": [{"atoms": "Al6–O5", "group": "OH(Si), which leaves", "length_ang": 2.424, "bond_order": 0.17, "charge": -0.88, "hydrogen_bonds_accepted": 0}, {"atoms": "Al6–O7", "group": "OH", "length_ang": 1.802, "bond_order": 0.51, "charge": -0.91, "hydrogen_bonds_accepted": 2, "angle_from_the_leaving_atom": 79}, {"atoms": "Al6–O8", "group": "OH", "length_ang": 1.79, "bond_order": 0.56, "charge": -0.94, "hydrogen_bonds_accepted": 1, "angle_from_the_leaving_atom": 78}, {"atoms": "Al6–O9", "group": "OH", "length_ang": 1.8, "bond_order": 0.58, "charge": -1.01, "hydrogen_bonds_accepted": 0, "angle_from_the_leaving_atom": 177}, {"atoms": "Al6–O10", "group": "OH", "length_ang": 1.789, "bond_order": 0.56, "charge": -0.94, "hydrogen_bonds_accepted": 1, "angle_from_the_leaving_atom": 79}]}, {"point": "the products' complex", "molecules": "SiH₄O₄ + AlH₄O₄⁻ + 3 H₂O", "free_energy_at_25_C_kJ_per_mol": {"ωB97M-V": -56.2, "PBE0-D3(BJ)": -60.9, "r²SCAN-D4": -64.5, "LC-ωPBE-D3(BJ)": -50.7, "CCSD(T)": -54.7, "ωB97M-V in C-PCM": -70.9}, "energy_without_thermal_terms_by_ωB97M-V_kJ_per_mol": -140.6, "centre": "Al6", "centre's_charge": 1.53, "centre's_neighbours": [{"atoms": "Al6–O5", "group": "OH(Si), which leaves", "length_ang": 5.317, "bond_order": 0, "charge": -0.95, "hydrogen_bonds_accepted": 0}, {"atoms": "Al6–O7", "group": "OH", "length_ang": 1.775, "bond_order": 0.56, "charge": -0.94, "hydrogen_bonds_accepted": 1}, {"atoms": "Al6–O8", "group": "OH", "length_ang": 1.765, "bond_order": 0.58, "charge": -0.95, "hydrogen_bonds_accepted": 1}, {"atoms": "Al6–O9", "group": "OH", "length_ang": 1.786, "bond_order": 0.52, "charge": -0.9, "hydrogen_bonds_accepted": 2}, {"atoms": "Al6–O10", "group": "OH", "length_ang": 1.756, "bond_order": 0.65, "charge": -0.99, "hydrogen_bonds_accepted": 0}]}], "barrier": {"at_25_C_kJ_per_mol": {"ωB97M-V": 52.4, "PBE0-D3(BJ)": 58.6, "r²SCAN-D4": 54.0, "LC-ωPBE-D3(BJ)": 54.0, "CCSD(T)": 54.0, "ωB97M-V in C-PCM": 52.4}, "range_over_the_methods_kJ_per_mol": 6.2, "that_range_as_percent_of_ωB97M-V's_barrier": 12, "by_ωB97M-V_it_runs": "from the reactants' complex to saddle 1", "its_parts_by_ωB97M-V_kJ_per_mol": {"energy_in_a_vacuum": 70.6, "the_continuum": -14.5, "zero_point_energy": -5.4, "thermal_enthalpy": -1.3, "minus_T_times_entropy": 2.9}, "the_same_rise_by_the_structures'_B3LYP-D4_kJ_per_mol": 61.5}, "rates": [{"celsius": 25, "barrier_by_ωB97M-V_kJ_per_mol": 52.4, "log10_of_the_rate_per_second_with_1_mol_per_L_of_etchant": {"ωB97M-V": 3.6, "PBE0-D3(BJ)": 2.5, "r²SCAN-D4": 3.3, "LC-ωPBE-D3(BJ)": 3.3, "CCSD(T)": 3.3, "ωB97M-V in C-PCM": 3.6}}, {"celsius": 80, "barrier_by_ωB97M-V_kJ_per_mol": 52.9, "log10_of_the_rate_per_second_with_1_mol_per_L_of_etchant": {"ωB97M-V": 5.0, "PBE0-D3(BJ)": 4.1, "r²SCAN-D4": 4.8, "LC-ωPBE-D3(BJ)": 4.8, "CCSD(T)": 4.8, "ωB97M-V in C-PCM": 5.0}}], "net_reaction": {"about": "That bond's reaction with the neutral reagent, between separate molecules in the continuum with no explicit water, each at 1 mol/L but for water, which is pure. Against eight measured equilibria, ωB97M-V's net reactions are 28 kJ/mol (109%) too favourable for the four in which HF replaces a borate's OH, and 6 (47%) off on average for the rest.", "smiles": "O + [OH][Al]([OH])(<-[OH2])[O][Si](O)(O)O >> O[Si](O)(O)O + [OH][Al]([OH])([OH])<-[OH2]", "free_energy_at_25_C_kJ_per_mol": {"ωB97M-V": 16.0, "PBE0-D3(BJ)": 18.4, "r²SCAN-D4": 17.6, "LC-ωPBE-D3(BJ)": 17.9, "CCSD(T)": 17.4, "ωB97M-V in C-PCM": 22.9}, "energy_without_thermal_terms_by_ωB97M-V_kJ_per_mol": 41.8}, "starts_in_the_search": 10331, "series": ["M(OH)₂(H₂O)–OSi(OH)₃, in which what changes is the element M", "Al(OH)₂(H₂O)–OSi(OH)₃ with each etchant"], "structures_ang": {"the separate cluster": ["O 0.134 1.216 2.750", "Al 0.740 0.417 1.334", "O 2.472 0.324 1.316", "O 0.028 -1.332 1.302", "O 0.112 0.955 -0.204", "Si -0.574 0.390 -1.535", "O 0.335 0.539 -2.889", "O -0.872 -1.205 -1.175", "O -1.940 1.174 -1.977", "H -0.822 1.285 2.871", "H 2.945 0.291 2.158", "H -0.344 -1.583 0.410", "H 0.518 -2.089 1.665", "H 1.223 0.153 -2.888", "H -1.303 -1.795 -1.811", "H -2.653 1.261 -1.327"], "the reactants' complex": ["O -0.820 -2.012 -2.125", "Si -0.293 -0.472 -1.935", "O 1.356 -0.471 -1.850", "O -0.784 0.250 -3.337", "O -0.904 0.238 -0.636", "Al -0.930 0.348 1.109", "O -1.329 1.996 1.608", "O 0.724 0.044 1.696", "O -2.062 -0.904 1.635", "O -0.968 -3.128 0.371", "O 0.353 3.505 0.033", "O 1.701 -2.229 0.557", "O 2.245 1.415 -0.107", "H -0.939 -2.506 -1.272", "H 1.743 0.254 -1.287", "H -0.408 1.117 -3.545", "H -2.248 2.283 1.515", "H 0.902 0.173 2.638", "H 1.669 2.211 -0.176", "H -2.206 -1.016 2.585", "H -0.010 -2.952 0.518", "H -0.101 3.639 -0.812", "H -0.301 3.015 0.596", "H 1.803 -1.887 -0.350", "H -1.420 -2.405 0.874", "H 1.405 -1.426 1.059", "H 1.823 0.918 0.637"], "saddle 1": ["O -2.903 -1.022 -0.478", "Si -2.011 0.185 0.179", "O -1.764 1.431 -0.853", "O -2.833 0.706 1.487", "O -0.510 -0.375 0.564", "Al 1.571 0.540 -0.276", "O 0.558 0.549 -1.767", "O 1.146 1.722 0.999", "O 3.067 1.240 -0.993", "O 2.106 -1.068 0.297", "O -0.989 -1.604 -2.445", "O 0.319 -2.922 0.769", "O -0.913 2.265 2.610", "H -2.430 -1.408 -1.253", "H -0.916 1.293 -1.360", "H -2.270 1.316 2.033", "H 1.004 0.935 -2.534", "H 1.755 2.473 1.021", "H -0.393 -1.352 0.691", "H 3.803 1.382 -0.385", "H 3.028 -1.267 0.084", "H -0.519 -2.411 -2.189", "H -0.361 -0.866 -2.226", "H 0.112 -3.409 -0.043", "H 1.121 -2.361 0.546", "H -0.648 1.983 3.499", "H -0.129 2.046 2.024"], "the products' complex": ["O -0.097 -1.942 3.590", "Si -0.023 -1.457 2.019", "O -1.311 -0.544 1.581", "O 1.353 -0.603 1.813", "O -0.060 -2.877 1.218", "Al 0.054 2.170 -0.451", "O -0.899 1.972 1.033", "O -0.912 1.527 -1.781", "O 1.492 1.143 -0.190", "O 0.488 3.833 -0.811", "O 1.886 -0.900 -1.925", "O -2.255 -0.735 -1.084", "O -0.236 -2.588 -1.441", "H -0.010 -1.261 4.273", "H -1.170 0.446 1.431", "H 1.406 0.057 1.063", "H -1.717 2.484 1.107", "H -0.499 1.470 -2.653", "H 2.337 1.606 -0.099", "H 1.865 -0.532 -2.820", "H 1.015 4.312 -0.157", "H 0.534 -2.008 -1.662", "H 1.738 -0.123 -1.323", "H -1.799 0.091 -1.392", "H -2.064 -0.748 -0.122", "H -1.006 -1.968 -1.434", "H -0.109 -2.825 0.222"]}, "run_times": ["search by a learned potential (OrbMol-v2) plus a model of solvation (27 atoms): 906 s on 32 vCPUs (AMD EPYC).", "convergence of saddles, with the descents to their ends, by B3LYP-D4 in C-PCM water, in PySCF, 3 runs (27 atoms): 635 to 1,183 s each on 8 vCPUs (AMD EPYC, Intel Xeon).", "relaxation of the lowest candidates by B3LYP-D4 in C-PCM water, in PySCF, 3 runs (16 to 27 atoms): 190 to 391 s each on 8 vCPUs (AMD EPYC).", "search by a learned potential (OrbMol-v2) plus a model of solvation, 5 runs (11 to 27 atoms): 147 to 1,192 s each on 16 vCPUs (AMD EPYC).", "vibrations by B3LYP-D4 in C-PCM water, in PySCF, 3 runs (27 atoms): 413 to 597 s each on 32 vCPUs (AMD EPYC, Intel Xeon).", "def2-TZVPD single points in PySCF, in four functionals in SMD water, and in ωB97M-V also in C-PCM and a vacuum, 3 runs (27 atoms): 552 to 640 s each on 8 vCPUs (AMD EPYC).", "vibrations by B3LYP-D4 in C-PCM water, in PySCF (16 atoms): 237 s on 16 vCPUs (AMD EPYC).", "relaxation of the lowest candidates by B3LYP-D4 in C-PCM water, in PySCF, 4 runs (3 to 11 atoms): 17 to 145 s each on 4 vCPUs (AMD EPYC).", "vibrations by B3LYP-D4 in C-PCM water, in PySCF, 4 runs (3 to 11 atoms): 7 to 184 s each on 4 vCPUs (AMD EPYC).", "search by a learned potential (OrbMol-v2) plus a model of solvation, 3 runs (3 to 10 atoms): 10 to 229 s each on 4 vCPUs (AMD EPYC).", "def2-TZVPD single points in PySCF, in four functionals in SMD water, and in ωB97M-V also in C-PCM and a vacuum, 5 runs (3 to 16 atoms): 18 to 324 s each on 4 vCPUs (AMD EPYC, Intel Xeon)."]}